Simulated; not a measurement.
{"formula": "Ca2HfIr4Ge3", "space_group": "P-4m2", "property": "orbital make-up of the electronic states", "method": {"name": "r²SCAN, with Löwdin's projections of the states", "program": "our DFT code", "known_error": "In our tests on 61 crystals, our DFT code and VASP agreed within 0.05 eV on a centre and 1 point on a share nine times in ten, but another choice of orbitals often changes a share by 10 to 60% of itself, and typically moves a centre by 0.1 eV, or by 0.3 for an early metal's d and 0.7 for a metal's p."}, "notes": ["Our DFT code projects the states on free atoms' orbitals, made orthogonal by Löwdin's method, and our own script averages over energy, so counts and shares are approximate.", "A shell's centre is the mean energy of the middle 80% of its filled states, over all its element's atoms, and its marks are the means around their 10% and 90% points. Its count includes its share of the bonds, so a formally empty shell has one too.", "Energies are from the Fermi level, and states are counted down to −12 eV, or −17 for Hf 5d, Ge 4s and Ge 4p. A shell may have gaps between its marks, so its centre is a mean and needn't be a level. Weight in a distant band can pull a mark far out, and the centre too.", "Densities of states are of both spins, and are converged to about 5%, except beside narrow peaks and in dips. Those at the Fermi level are averaged over about 0.1 eV, so beside a steep edge they take in its tail.", "The rest of the states lies in shells that aren't named, such as most elements' outer s, or in no orbital, as between the atoms. Most metals' empty p shells aren't projected on, so their neighbours' counts and shares take in part of that weight.", "The empty d shell of Ca is projected on for the shares, and not for the counts.", "The d shell of Ca is wide enough to take in part of the neighbours' states, so its weight at the Fermi level can be too high.", "These states are calculated without spin–orbit coupling, which would split Hf 5d and Ir 5d."], "structure": {"cell": {"a": 4.149, "c": 10.852}, "sites": [["Ca", "2g", 0, 0.5, 0.2686], ["Hf", "1a", 0, 0, 0], ["Ir", "1c", 0.5, 0.5, 0.5], ["Ir", "1d", 0, 0, 0.5], ["Ir", "2g", 0, 0.5, 0.855], ["Ge", "1b", 0.5, 0.5, 0], ["Ge", "2g", 0, 0.5, 0.6242]], "relaxed_in": "r²SCAN", "starting_structure": "a calculated one from the Alexandria database"}, "values": {"filled_shells": {"Hf 5d": {"electrons_per_atom": 3.0, "centre_eV": -3.17, "lower_mark_eV": -6.3, "upper_mark_eV": -0.6}, "Ir 5d": {"electrons_per_atom": 8.2, "centre_eV": -3.05, "lower_mark_eV": -5.1, "upper_mark_eV": -1.4}, "Ge 4s": {"electrons_per_atom": 1.4, "centre_eV": -9.66, "lower_mark_eV": -10.8, "upper_mark_eV": -4.4}, "Ge 4p": {"electrons_per_atom": 3.0, "centre_eV": -4.09, "lower_mark_eV": -6.1, "upper_mark_eV": -1.1}}, "states_at_the_fermi_level_per_eV_per_atom": 0.43, "mean_states_per_eV_per_atom_in_ranges_from_the_fermi_level": {"−1.5 to 0 eV": 0.44, "−0.3 to 0 eV": 0.38, "0 to 0.3 eV": 0.5, "0 to 1.5 eV": 0.49}, "shares_at_the_fermi_level_percent": {"Ir 5d": 34, "Ge 4p": 21, "Ca 3d": 15, "Hf 5d": 12, "Ge 4s": 4, "the rest": 14}, "states_at_the_fermi_level_per_eV_per_atom_of_its_element": {"Ca 3d": 0.32, "Hf 5d": 0.51, "Ir 5d": 0.36, "Ge 4s": 0.051, "Ge 4p": 0.3}}, "ground_state": {"method": "r²SCAN", "program": "our DFT code", "energy_above_hull_meV_per_atom": 22, "magnetic_order": "none"}, "notes_on_the_results": {"notes": ["Within 1.5 eV of the Fermi level the density of states, per eV and atom and averaged over about 0.1 eV, is highest (0.80) at the lower end of that range. Within 1.5 eV of the Fermi level it is lowest (0.36) at −0.35 eV."]}, "run_times": {"this_property": ["Our DFT code, r²SCAN single point with density of states, 2 runs (10 atoms, 324 k-points, 1,536-point k-mesh for the density of states): 37 to 39 s each on 16 vCPUs (AMD EPYC).", "Of these, the runs added for the analysis of the shells (methods run: r²SCAN) used 10 vCPU-minutes.", "Of these, the runs added for the analysis of the Fermi level (methods run: r²SCAN) used 9.9 vCPU-minutes.", "A calculation may also rest on runs that weren't added for it."]}}